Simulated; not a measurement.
{"material": "amorphous SiO₂/largely crystalline HfO₂ with an oxide layer of 75% Al and 25% Gd", "family": "dipole layers between amorphous silica and largely crystalline hafnia", "design": {"dopant": "Al", "codopant": "Gd", "share": 25}, "added_cations_1e14_per_cm2": {"Al": 5.44, "Gd": 1.81}, "method": "Learned potentials made this structure. NEP89 quenched the two films, and PET-MAD relaxed them, and then, with every mass set to 25 u, melted the middle of the stack at 5000 K, held it at 3200 K for 4.5 ps, cooled it to 1400 K in 9 ps and then to 100 K, and relaxed it. r²SCAN in VASP at 420 eV (PAW, Γ point, dipole correction) then relaxed it for up to 12 steps, towards 0.12 eV/Å. Atoms tagged 0 stayed where the potentials put them, and those tagged 2 moved as one body. A threshold shift is the vacuum step of a blank, which is the same stack with a layer of HfO₂, less this stack's. The learned potential is poor for open 4f shells, so it melted Y in place of Gd, and only the DFT relaxation tells the two apart. There Gd is trivalent, with its 4f electrons held in the core, so their levels are left out of the gap. Our DFT code has no PAW file of Eu, Gd or Yb with 4f in the core, so VASP calculated these cells. The undoped ones are our DFT code's.", "check_against_measurements": "This method missed its check: for six elements, differences between mean shifts were 0.32 V off, where 0.25 was allowed and predicting no change gives 0.44. That supports a large change's direction, and not its size. The other quantities are unchecked. Measured with Al alone, in other stacks: +40 mV for each 10¹⁴/cm² (Suarez-Segovia et al., IEEE Electron Device Letters), and +0.12 V for 0.56 nm of its oxide (Zheng et al., IEEE Transactions on Electron Devices, 2022). Measured with Gd alone, in other stacks: about −0.35 V from a cap of unknown dose, though +0.11 V without the gate's silicon overlayer (Caraveo-Frescas et al., Applied Physics Letters, 2012).", "limits": "There is no silicon channel, gate metal or fixed charge, and the layer was put at the interface by hand. The potentials have no explicit long-range electrostatics. PET-MAD's energies favour large dipoles more than r²SCAN's do, so it probably exaggerates differences between layers. The slab's free faces can set its gap. The melt's height is fixed by an assumed volume for each oxide, which the added thickness mostly repeats.", "note": "This is one small glass. Its step scatters from glass to glass by 0.6 to 1.2 V, depending on the layer, so only the mean of many is a prediction. A state's shares are of its weight inside VASP's PAW spheres, and another division would give other shares.", "zero_of_the_shifts": "The blank only adds HfO₂ to HfO₂, which should shift nothing, yet its vacuum step lies 0.26 ± 0.05 V from that of the stack with no layer, for an unknown cause. So the zero of these shifts is unsure by about that much, and those from the blank were mostly more negative than the measured ones. This layer's mean shift is negative from the blank and positive from the stack with no layer, so the calculation doesn't show which way it moves a threshold.", "threshold_shift_of_all_cells_V": {"mean": -0.094, "standard_error": 0.076, "cells": 127, "mean_from_the_stack_with_no_layer": 0.171}, "r2SCAN": {"vacuum_step_hafnia_less_silica_eV": -1.378, "slab_gap_eV": 4.0, "highest_filled_state_shares": {"Si": 0.0, "O": 0.94, "Hf": 0.06, "Al": 0.0, "Gd": 0.0}, "lowest_empty_state_shares": {"Si": 0.0, "O": 0.2, "Hf": 0.8, "Al": 0.0, "Gd": 0.0}, "threshold_shift_V": 0.005, "largest_force_left_eV_per_angstrom": 0.139, "dopants": {"Al": {"effective_coordination_number": 4.13, "oxygen_bond_angstrom": 1.807, "share_of_its_oxygens_on_Si": 0.45, "share_of_its_oxygens_on_Hf": 0.5}, "Gd": {"effective_coordination_number": 4.75, "oxygen_bond_angstrom": 2.236, "share_of_its_oxygens_on_Si": 0.73, "share_of_its_oxygens_on_Hf": 0.36}}, "Si_O_Si_bridges": 43, "oxygens_on_one_Si": 11, "O_O_bonds": 0}, "structure_from_the_learned_potentials": {"cell_angstrom": [10.5, 10.5, 29.0], "elements": "Si Si Si O Si O Si O O O O Si Si Si Si O O Si O Si Si O O Si O Si O O Si O O Si O Si O Si Si O Si Si Si O O O O O O O O Si O O O O Si O O O O O O O O O O O O O O O O O O Hf Hf O O O O O O O O O Hf O O O O O O O O Hf O O O Hf O Hf O O Hf O Hf Hf Hf O O O Hf O O Hf Hf O O Hf O O Hf Hf O O O Hf Hf O O Hf Hf O Hf O O O O Hf Hf O O Hf O O O O Al O Gd Al O O Al Al O O O O O O O Al Gd Al", "tags": "10111100011101110101110110100110100001000111000001010100100100000101011121111211211122212221211122121122112222222211222211212111121121211212122111111111111111111111", "positions_angstrom": [[4.479, 7.24, 10.712], [4.583, 10.281, 6.346], [9.05, 6.306, 12.42], [1.1, 1.109, 15.884], [0.706, 1.127, 14.332], [8.293, 3.922, 10.329], [7.96, 3.932, 8.732], [3.571, 0.845, 5.588], [2.392, 4.998, 7.85], [1.82, 1.91, 13.359], [5.817, 6.833, 9.89], [8.143, 2.133, 14.189], [2.43, 1.911, 6.105], [4.656, 10.116, 12.024], [4.851, 2.4, 10.816], [2.903, 0.899, 10.082], [4.439, 0.126, 7.949], [2.327, 1.183, 11.656], [9.932, 1.533, 7.605], [7.376, 3.927, 11.633], [10.02, 10.427, 10.864], [4.522, 6.839, 14.697], [4.771, 2.489, 9.127], [3.792, 6.054, 13.452], [3.442, 2.588, 11.775], [3.667, 1.329, 8.751], [3.202, 6.655, 9.905], [2.744, 3.464, 5.677], [8.448, 7.494, 6.903], [9.001, 9.979, 11.99], [0.469, 10.069, 14.036], [3.612, 7.319, 6.633], [4.608, 6.489, 12.134], [7.721, 10.218, 6.165], [0.664, 5.128, 5.984], [2.115, 6.365, 8.682], [6.062, 6.389, 8.372], [7.297, 0.788, 14.581], [2.249, 4.91, 6.226], [8.604, 1.15, 8.458], [9.87, 1.815, 6.001], [2.233, 6.24, 13.291], [0.079, 9.089, 10.088], [9.168, 7.002, 10.937], [9.361, 3.34, 5.663], [0.924, 1.578, 5.536], [7.606, 2.42, 8.273], [9.434, 7.773, 8.181], [8.337, 8.736, 5.863], [10.059, 7.602, 9.679], [4.711, 6.505, 7.512], [5.835, 3.624, 11.24], [7.852, 10.403, 7.777], [0.75, 0.883, 11.35], [9.651, 4.77, 6.407], [9.295, 4.494, 7.98], [0.706, 6.48, 9.433], [6.132, 10.405, 5.82], [3.072, 6.178, 5.577], [7.586, 5.382, 12.408], [4.128, 8.732, 6.047], [7.008, 7.414, 7.597], [8.808, 6.131, 6.073], [6.715, 4.896, 8.361], [2.352, 7.602, 7.643], [10.186, 5.207, 12.723], [8.712, 0.802, 5.421], [4.61, 8.83, 11.029], [2.51, 1.845, 7.732], [9.084, 0.879, 9.935], [8.896, 7.337, 13.683], [7.643, 2.867, 12.833], [8.633, 1.651, 23.505], [0.546, 6.908, 19.472], [6.675, 5.742, 17.652], [8.621, 1.468, 17.694], [9.82, 1.638, 19.962], [8.603, 3.402, 21.551], [0.606, 10.148, 18.186], [0.346, 3.756, 17.813], [0.948, 8.637, 23.579], [5.18, 8.456, 19.927], [9.661, 8.505, 19.9], [9.892, 5.244, 19.969], [4.758, 5.14, 22.035], [8.637, 8.644, 23.515], [8.6, 10.391, 21.559], [3.208, 3.503, 17.453], [5.877, 3.393, 21.739], [3.387, 1.644, 23.517], [8.606, 6.902, 21.549], [2.055, 1.805, 19.654], [0.633, 6.896, 21.749], [2.976, 3.552, 19.478], [3.589, 9.985, 18.254], [1.986, 5.346, 19.321], [3.389, 8.635, 23.505], [7.347, 6.893, 23.131], [7.568, 6.128, 15.803], [10.013, 5.148, 22.036], [4.406, 2.045, 14.955], [0.232, 5.765, 15.407], [7.342, 3.397, 23.131], [3.354, 6.873, 21.557], [3.792, 6.867, 19.224], [2.202, 10.362, 19.527], [10.013, 8.643, 22.048], [3.348, 10.396, 21.56], [3.348, 3.384, 21.551], [3.387, 5.131, 23.511], [10.014, 1.645, 22.043], [0.946, 1.646, 23.573], [0.944, 5.146, 23.569], [7.345, 10.395, 23.139], [7.442, 7.761, 19.797], [5.248, 9.796, 16.247], [0.625, 3.395, 21.753], [2.098, 10.391, 23.148], [6.198, 8.641, 23.563], [0.626, 10.393, 21.765], [9.348, 7.051, 16.201], [1.582, 5.001, 16.859], [6.192, 5.144, 23.56], [0.25, 6.609, 17.6], [8.634, 5.152, 23.502], [9.452, 3.474, 19.117], [3.985, 8.101, 16.216], [9.704, 1.81, 14.096], [2.124, 8.16, 19.628], [2.097, 6.887, 23.142], [5.442, 0.12, 18.539], [8.159, 7.268, 17.939], [4.756, 1.645, 22.041], [5.236, 7.188, 17.685], [6.194, 1.65, 23.564], [2.257, 8.883, 15.997], [7.809, 3.95, 18.061], [4.765, 8.639, 22.038], [9.228, 0.043, 18.942], [5.872, 10.394, 21.754], [7.31, 9.776, 18.95], [2.097, 3.391, 23.14], [5.879, 6.89, 21.74], [6.844, 5.964, 19.587], [1.974, 4.056, 14.877], [4.287, 4.48, 13.696], [3.184, 3.028, 13.911], [5.84, 1.785, 17.227], [8.876, 9.543, 13.961], [0.86, 9.88, 16.302], [4.844, 1.486, 19.821], [7.722, 3.178, 15.359], [7.442, 2.565, 17.027], [4.604, 2.921, 16.558], [5.384, 0.922, 11.279], [3.122, 10.482, 12.401], [4.445, 5.045, 19.845], [2.949, 6.52, 17.275], [9.731, 8.988, 16.084], [5.599, 4.372, 16.45], [5.361, 9.907, 13.454], [0.958, 5.245, 13.909], [6.398, 4.94, 14.496], [5.495, 0.412, 14.892]]}, "structure_after_r2SCAN": {"cell_angstrom": [10.5, 10.5, 29.0], "elements": "Si Si Si O Si O Si O O O O Si Si Si Si O O Si O Si Si O O Si O Si O O Si O O Si O Si O Si Si O Si Si Si O O O O O O O O Si O O O O Si O O O O O O O O O O O O O O O O O O Hf Hf O O O O O O O O O Hf O O O O O O O O Hf O O O Hf O Hf O O Hf O Hf Hf Hf O O O Hf O O Hf Hf O O Hf O O Hf Hf O O O Hf Hf O O Hf Hf O Hf O O O O Hf Hf O O Hf O O O O Al O Gd Al O O Al Al O O O O O O O Al Gd Al", "tags": "10111100011101110101110110100110100001000111000001010100100100000101011121111211211122212221211122121122112222222211222211212111121121211212122111111111111111111111", "positions_angstrom": [[4.5, 7.21, 10.688], [4.583, 10.281, 6.346], [9.097, 6.2, 12.349], [1.178, 0.963, 15.841], [0.738, 1.026, 14.304], [8.337, 3.877, 10.309], [7.96, 3.932, 8.732], [3.571, 0.845, 5.588], [2.392, 4.998, 7.85], [1.873, 1.745, 13.313], [5.841, 6.77, 9.901], [8.222, 2.046, 14.124], [2.43, 1.911, 6.105], [4.732, 10.051, 11.954], [4.874, 2.364, 10.81], [2.908, 0.89, 10.078], [4.439, 0.126, 7.949], [2.345, 1.079, 11.665], [9.932, 1.533, 7.605], [7.416, 3.865, 11.6], [10.004, 10.398, 10.862], [4.565, 6.751, 14.654], [4.771, 2.489, 9.127], [3.806, 5.997, 13.415], [3.487, 2.51, 11.811], [3.667, 1.329, 8.751], [3.208, 6.646, 9.893], [2.744, 3.464, 5.677], [8.448, 7.494, 6.903], [8.983, 9.972, 11.997], [0.418, 9.959, 14.065], [3.612, 7.319, 6.633], [4.613, 6.477, 12.11], [7.721, 10.218, 6.165], [0.664, 5.128, 5.984], [2.115, 6.365, 8.682], [6.062, 6.389, 8.372], [7.357, 0.711, 14.511], [2.249, 4.91, 6.226], [8.604, 1.15, 8.458], [9.87, 1.815, 6.001], [2.242, 6.198, 13.28], [0.053, 9.059, 10.096], [9.146, 6.958, 10.899], [9.361, 3.34, 5.663], [0.924, 1.578, 5.536], [7.606, 2.42, 8.273], [9.434, 7.773, 8.181], [8.337, 8.736, 5.863], [10.052, 7.578, 9.669], [4.711, 6.505, 7.512], [5.866, 3.578, 11.242], [7.852, 10.403, 7.777], [0.77, 0.789, 11.344], [9.651, 4.77, 6.407], [9.295, 4.494, 7.98], [0.708, 6.468, 9.433], [6.132, 10.405, 5.82], [3.072, 6.178, 5.577], [7.629, 5.315, 12.36], [4.128, 8.732, 6.047], [7.008, 7.414, 7.597], [8.808, 6.131, 6.073], [6.715, 4.896, 8.361], [2.352, 7.602, 7.643], [10.25, 5.101, 12.564], [8.712, 0.802, 5.421], [4.685, 8.804, 10.925], [2.51, 1.845, 7.732], [9.085, 0.868, 9.934], [8.981, 7.19, 13.644], [7.702, 2.795, 12.782], [8.687, 1.396, 23.296], [0.588, 6.681, 19.295], [6.721, 5.528, 17.536], [8.679, 1.267, 17.547], [9.896, 1.378, 19.772], [8.657, 3.147, 21.341], [0.69, 9.914, 18.031], [0.478, 3.528, 17.723], [1.002, 8.382, 23.369], [5.24, 8.253, 19.746], [9.72, 8.273, 19.717], [9.96, 4.99, 19.783], [4.811, 4.885, 21.826], [8.69, 8.389, 23.305], [8.654, 10.136, 21.349], [3.244, 3.311, 17.307], [5.931, 3.138, 21.529], [3.441, 1.389, 23.308], [8.66, 6.647, 21.34], [2.14, 1.54, 19.451], [0.687, 6.641, 21.54], [2.924, 3.345, 19.297], [3.665, 9.594, 18.027], [2.024, 5.171, 19.144], [3.442, 8.38, 23.296], [7.401, 6.638, 22.922], [7.587, 5.968, 15.687], [10.067, 4.893, 21.827], [4.485, 1.924, 14.81], [0.195, 5.502, 15.276], [7.395, 3.142, 22.922], [3.408, 6.618, 21.348], [3.826, 6.627, 19.058], [2.313, 10.1, 19.322], [10.067, 8.388, 21.839], [3.401, 10.142, 21.351], [3.402, 3.129, 21.342], [3.44, 4.876, 23.302], [10.068, 1.39, 21.834], [1.0, 1.391, 23.364], [0.998, 4.89, 23.36], [7.398, 10.14, 22.93], [7.52, 7.537, 19.624], [5.352, 9.641, 16.118], [0.679, 3.14, 21.543], [2.152, 10.136, 22.939], [6.252, 8.386, 23.353], [0.68, 10.138, 21.556], [9.38, 6.848, 16.067], [1.613, 4.826, 16.705], [6.246, 4.889, 23.351], [0.296, 6.389, 17.428], [8.688, 4.897, 23.292], [9.522, 3.214, 18.951], [4.001, 7.986, 16.162], [9.792, 1.79, 14.036], [2.163, 7.928, 19.473], [2.15, 6.632, 22.932], [5.515, -0.21, 18.351], [8.235, 7.013, 17.821], [4.81, 1.39, 21.832], [5.283, 6.968, 17.552], [6.248, 1.395, 23.355], [2.277, 8.696, 15.798], [7.877, 3.749, 17.945], [4.818, 8.384, 21.829], [9.31, -0.202, 18.738], [5.926, 10.139, 21.545], [7.396, 9.524, 18.745], [2.151, 3.136, 22.93], [5.933, 6.634, 21.531], [6.873, 5.754, 19.452], [2.02, 3.914, 14.731], [4.289, 4.414, 13.605], [3.249, 2.92, 13.774], [5.883, 1.573, 17.078], [8.79, 9.39, 13.942], [0.879, 9.689, 16.107], [4.885, 1.124, 19.618], [7.79, 3.064, 15.303], [7.477, 2.367, 16.927], [4.651, 2.73, 16.452], [5.425, 0.885, 11.23], [3.19, 10.367, 12.342], [4.456, 4.789, 19.646], [2.979, 6.344, 17.124], [9.735, 8.796, 16.04], [5.642, 4.174, 16.372], [5.48, 9.82, 13.356], [0.993, 5.106, 13.783], [6.411, 4.772, 14.388], [5.568, 0.313, 14.806]]}, "run_times": ["melt and quench of 2 cells with the learned potential PET-MAD, 64 runs (164 atoms): 2,095 to 5,584 s each on 4 vCPUs (AMD EPYC, Intel Xeon).", "r²SCAN relaxation in VASP, 128 runs (164 atoms): 663 to 18,390 s each on 16 vCPUs (AMD EPYC, Intel Xeon).", "HSE06 single point in VASP, 4 runs (164 atoms): 1,049 to 1,639 s each on 16 vCPUs (AMD EPYC, Intel Xeon)."]}